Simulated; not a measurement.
{"reaction": "AlH2(NEtMe) → AlH2(NHMe) + C2H4", "what": "Loss of an alkene from NEtMe in (ethylmethylamido)dihydridoaluminium, in the gas", "ligands": {"NEtMe": "ethylmethylamido", "NHMe": "methylamido"}, "about": "Each species is calculated as one uncharged molecule in vacuum, in its lowest form found, whatever its form in a real solid, liquid or vapour. Molecules are chosen to fill series, and some have never been made.", "series": ["Loss of an alkene from NEtMe in MH2(NEtMe), in the gas", "Loss of an alkene from X in AlH2X, in the gas", "Loss of an alkene from NEtMe in Al(NEtMe)Z2, in the gas"], "method": {"program": "The DFT code, in Gaussian basis sets, with all electrons and scalar relativity (X2C).", "structures": "Shapes, conformers and spins were searched with the learned potential OrbMol-v2. The lowest few of each spin were then relaxed in PBE0-D3(BJ), which also gave the harmonic vibrations. That used x2c-TZVPPall on C and H, and the energies' basis on other atoms.", "energies": "Single points on those structures, each with a search for lower electronic states, in x2c-TZVPPall (quadruple zeta from K on) with added diffuse functions, and with no counterpoise correction. Open shells are unrestricted, and so is a singlet where that lowers it. Each species has the spin that is lowest in ωB97M-V, which is the main method. ωB97M(2) is a double hybrid.", "CCSD(T)": "On restricted Hartree–Fock orbitals, in x2c-TZVPPall, plus MP2's change on going to x2c-QZVPPall with added diffuse functions. Hf to Hg instead have cc-pwCVTZ-PP and cc-pwCVQZ-PP, with core potentials. The valence is correlated, with any shells just under it, and the rest is frozen. It isn't extrapolated to a complete basis.", "thermal_terms": "An ideal gas at 1 bar, of rigid rotors with PBE0-D3(BJ)'s unscaled harmonic vibrations. The entropy of modes under about 100 cm⁻¹ is damped by Grimme's formula. Only one conformer counts, so entropies and free energies of floppy molecules are rough. All the methods share these terms, and the spin–orbit shift.", "charges_and_bond_orders": "Intrinsic charges and spin populations come from the DFT code's own form of intrinsic atomic orbitals, and bond orders are Wiberg–Mayer indices in similar orbitals.", "spin_orbit_coupling": "Only degenerate radicals' first-order lowering is counted, from their PBE0 orbitals, or for a free atom from the DFT code's built-in PBE atom."}, "check_against_measurements": "This kind of step is unchecked, as the check had no such case. On 16 measured enthalpies of reductive elimination (of H2, CH4, SiH4 or a halogen, mostly from groups 13 and 14), ωB97M-V is off by a mean of 11 kJ/mol (3.7%), and passes the marks that were set beforehand.", "check_of_the_search": "Of 139 random reactions that were searched again, with 2.5 times the effort and other random starts, 0 of 263 species and 2 of 32 saddles came out over 4 kJ/mol lower. The largest fall in a barrier was 41 kJ/mol (13%). The reaction enthalpies moved by a mean of 0.1 kJ/mol (0.04%). That leaves out 1 whose repeat hadn't ended.", "products_less_reactants": {"enthalpy_at_298_K_kJ_per_mol": {"ωB97M-V": 75.3, "PBE0-D3(BJ)": 89.5, "r²SCAN-D4": 80.8, "ωB97M(2)": 78.0, "CCSD(T)": 72.6}, "agreement": "The 5 values agree on its sign. They span 17 kJ/mol, or 22% of ωB97M-V's.", "its_parts_kJ_per_mol": {"ωB97M-V electronic energy": 85.7, "spin–orbit shift": 0.0, "PBE0-D3(BJ) zero-point energy": -14.4, "heating to 298 K": 4.0}, "PBE0-D3(BJ)_entropy_at_298_K_J_per_mol_K": 157, "ωB97M-V_Gibbs_energy_at_1_bar_kJ_per_mol": {"298 K": 29, "500 K": -4, "700 K": -36}, "D3(BJ)_dispersion's_part_of_PBE0's_value_kJ_per_mol": 10.1}, "barrier": {"path": "One step, in the reactant's spin, in which a hydrogen moves from the alkyl group's second carbon to the ligand's donor atom, whose bond to that group breaks. No other mechanism was searched, and one may be faster.", "search": "It's the lowest found in 24 tries with the learned potential OrbMol-v2, refined in PBE0-D3(BJ). It was followed downhill to both sides in PBE0-D3(BJ) too.", "check_against_measurements": "This kind of step is unchecked, as the check had no such case. A check on 9 measured activation energies (of β-hydride elimination from alkyls of B, Al and Ga, and of the decay of SiH4, Si2H6 and GeH4) missed its marks, as only 5 gave a saddle in PBE0. With ωB97M-V added for such saddles, 9 of the same cases give one, and ωB97M-V is off by a mean of 10 kJ/mol (6.3%), and most on Si2H6, whose saddle lies under its products. Its changes between like molecules are 83% off, and too few are clear for a verdict.", "from_the_separate_reactants_to_the_saddle_without_tunnelling": {"enthalpy_at_298_K_kJ_per_mol": {"ωB97M-V": 313.0, "PBE0-D3(BJ)": 305.3, "r²SCAN-D4": 300.2, "ωB97M(2)": 314.9, "CCSD(T)": 312.8}, "agreement": "The 5 values agree on its sign. They span 15 kJ/mol, or 5% of ωB97M-V's.", "its_parts_kJ_per_mol": {"ωB97M-V electronic energy": 328.1, "spin–orbit shift": 0.0, "PBE0-D3(BJ) zero-point energy": -15.9, "heating to 298 K": 0.7}, "PBE0-D3(BJ)_entropy_at_298_K_J_per_mol_K": 6, "ωB97M-V_Gibbs_energy_at_1_bar_kJ_per_mol": {"298 K": 311, "500 K": 311, "700 K": 310}, "D3(BJ)_dispersion's_part_of_PBE0's_value_kJ_per_mol": -1.3}, "saddle_in_PBE0-D3(BJ)": {"imaginary_wavenumber_cm⁻¹": 380, "breaking": [{"bond": "C–H", "length_Å": 1.906, "order": 0.19}, {"bond": "N–C", "length_Å": 1.575, "order": 0.81}], "forming": [{"bond": "N–H", "length_Å": 1.089, "order": 0.65}], "moving_hydrogen's_intrinsic_charge_e": 0.3, "centre's_intrinsic_charge_e": 0.88, "atoms_Å": "Al 0.000 0.000 0.000; H 0.768 0.815 1.105; H -0.082 0.369 -1.533; C -0.104 -3.323 2.140; C -0.760 -2.012 2.030; N -0.669 -1.678 0.494; C -1.848 -2.202 -0.220; H 0.053 -2.491 0.433; H -0.748 -4.171 2.353; H 0.813 -3.340 2.724; H -1.826 -1.953 2.273; H -0.247 -1.191 2.541; H -2.744 -1.663 0.086; H -1.725 -2.108 -1.298; H -1.949 -3.260 0.042"}}, "rates": {"method": "Transition-state theory for this one path, with no tunnelling or recrossing. It's capped where the step or its reverse would outrun the collisions of hard spheres 5 Å across. It's the forward rate alone, in the high-pressure limit, so a small molecule at a reactor's pressure can be far slower, and a surface far faster. The rates aren't checked against measurements, and an error of 10 kJ/mol changes one 8-fold at 300 °C. The methods share their entropies, whose error can be tenfold too, and isn't in the spread.", "200 °C": {"log10_of_the_rate_per_s": {"ωB97M-V": -21.3, "PBE0-D3(BJ)": -20.5, "r²SCAN-D4": -19.9, "ωB97M(2)": -21.5, "CCSD(T)": -21.3}, "spread_across_methods_in_powers_of_ten": 1.6, "in_ωB97M-V": {"set_by": "the saddle", "ΔH_kJ_per_mol": 313, "log10_of_the_prefactor_of_exp(−ΔH/RT)_per_s": 13.3}}, "300 °C": {"log10_of_the_rate_per_s": {"ωB97M-V": -15.2, "PBE0-D3(BJ)": -14.5, "r²SCAN-D4": -14.1, "ωB97M(2)": -15.4, "CCSD(T)": -15.2}, "spread_across_methods_in_powers_of_ten": 1.3, "in_ωB97M-V": {"set_by": "the saddle", "ΔH_kJ_per_mol": 314, "log10_of_the_prefactor_of_exp(−ΔH/RT)_per_s": 13.4}}, "400 °C": {"log10_of_the_rate_per_s": {"ωB97M-V": -10.9, "PBE0-D3(BJ)": -10.3, "r²SCAN-D4": -9.9, "ωB97M(2)": -11.1, "CCSD(T)": -10.9}, "spread_across_methods_in_powers_of_ten": 1.1, "in_ωB97M-V": {"set_by": "the saddle", "ΔH_kJ_per_mol": 314, "log10_of_the_prefactor_of_exp(−ΔH/RT)_per_s": 13.4}}}, "species": [{"species": "AlH2(NEtMe)", "name": "(ethylmethylamido)dihydridoaluminium", "formula": "C3H10AlN", "spin": "singlet", "starts_relaxed": {"by the learned potential": 32, "by DFT, until clearly higher": 2}, "in_PBE0-D3(BJ)": {"bonds_to_the_centre": [{"ligand": "H", "count": 2, "distances_Å": {"Al–H": 1.583}, "bond_order": 0.92, "relaxed_force_constant_N_per_m": 212, "ligand's_intrinsic_charge_e": -0.23}, {"ligand": "NEtMe", "count": 1, "distances_Å": {"Al–N": 1.771}, "bond_order": 0.99, "relaxed_force_constant_N_per_m": 388, "ligand's_intrinsic_charge_e": -0.35}], "angles_degrees": {"H–Al–H": [125], "H–Al–N": [117, 118]}, "centre's_charge_e": {"intrinsic": 0.81, "Bader": 2.27}, "dipole_moment_D": 1.05, "highest_filled_level_eV": -6.46, "orbital_gap_eV": 5.6, "zero_point_energy_kJ_per_mol": 326.3, "entropy_at_298_K_J_per_mol_K": 354, "strongest_harmonic_infrared_bands_[cm⁻¹,km/mol]": [[584, 174], [767, 247], [1223, 84], [1928, 345], [2991, 85]], "atoms_Å": "Al 0.000 0.000 0.000; H -0.167 0.924 -1.274; H 1.365 -0.283 0.749; C -2.145 -1.111 3.015; C -1.432 -1.663 1.791; N -1.454 -0.785 0.638; C -2.763 -0.628 0.046; H -1.699 -0.163 3.324; H -2.069 -1.812 3.849; H -3.206 -0.939 2.826; H -0.389 -1.867 2.050; H -1.879 -2.632 1.520; H -3.475 -0.137 0.719; H -2.699 -0.021 -0.859; H -3.191 -1.600 -0.233"}}, {"species": "AlH2(NHMe)", "name": "dihydrido(methylamido)aluminium", "formula": "CH6AlN", "spin": "singlet", "starts_relaxed": {"by the learned potential": 24, "by DFT, until clearly higher": 1}, "in_PBE0-D3(BJ)": {"bonds_to_the_centre": [{"ligand": "H", "count": 2, "distances_Å": {"Al–H": 1.582}, "bond_order": 0.92, "relaxed_force_constant_N_per_m": 213, "ligand's_intrinsic_charge_e": -0.23}, {"ligand": "NHMe", "count": 1, "distances_Å": {"Al–N": 1.767}, "bond_order": 1.01, "relaxed_force_constant_N_per_m": 394, "ligand's_intrinsic_charge_e": -0.37}], "angles_degrees": {"H–Al–H": [125], "H–Al–N": [117, 118]}, "centre's_charge_e": {"intrinsic": 0.84, "Bader": 2.28}, "dipole_moment_D": 1.15, "highest_filled_level_eV": -6.9, "orbital_gap_eV": 6.11, "zero_point_energy_kJ_per_mol": 177.8, "entropy_at_298_K_J_per_mol_K": 292, "strongest_harmonic_infrared_bands_[cm⁻¹,km/mol]": [[559, 129], [593, 134], [780, 248], [1155, 91], [1930, 344]], "atoms_Å": "Al 0.000 0.000 0.000; H -0.202 0.529 -1.477; H 0.924 0.678 1.092; C -0.862 -2.142 1.749; N -0.874 -1.462 0.471; H -1.855 -2.178 2.211; H -0.202 -1.615 2.441; H -0.495 -3.171 1.669; H -1.473 -1.922 -0.197"}}, {"species": "C2H4", "name": "ethylene", "formula": "C2H4", "smiles": "C=C", "spin": "singlet"}], "run_times": ["search over shapes, conformers and spins, with the learned potential OrbMol-v2, 3 runs (6 to 15 atoms): 14 to 93 s each on 4 vCPUs (AMD EPYC).", "PBE0-D3(BJ) relaxations and vibrations, in the DFT code, 3 runs (6 to 15 atoms): 10 to 117 s each on 4 vCPUs (AMD EPYC).", "single points in four functionals, with PBE0's charges and bond orders, in the DFT code, 4 runs (6 to 15 atoms): 17 to 214 s each on 4 vCPUs (AMD EPYC).", "CCSD(T) in a triple-zeta basis, and MP2 in a quadruple-zeta one, in the DFT code, 2 runs (15 atoms): 42 to 46 s each on 16 vCPUs (AMD EPYC).", "CCSD(T) in a triple-zeta basis, and MP2 in a quadruple-zeta one, in the DFT code (9 atoms): 19 s on 8 vCPUs (AMD EPYC).", "CCSD(T) in a triple-zeta basis, and MP2 in a quadruple-zeta one, in the DFT code (6 atoms): 5 s on 4 vCPUs (AMD EPYC).", "search for the saddle point, with the learned potential OrbMol-v2 (15 atoms): 256 s on 4 vCPUs (AMD EPYC).", "PBE0-D3(BJ) saddle search and vibrations, in the DFT code (15 atoms): 315 s on 4 vCPUs (AMD EPYC)."]}